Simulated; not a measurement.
{"formula": "Ni3Pd2Cu", "space_group": "C2/m", "property": "magnetocrystalline anisotropy and orbital moments", "method": {"name": "r²SCAN with spin–orbit coupling, in the projected form, by second variation, summed by tetrahedra, without the spins' canting", "program": "dft", "known_error": "On 20 ferromagnetic metals in our tests, given their measured structures and orders, it had the measured easy direction for 16 and the anisotropy constant within a factor of two for 10, but another order can reverse its sign. r²SCAN has no unique form for spins that can tilt. On 60 random magnets with small cells, in the DFT code but with smearing, older PAW data and coarser k-meshes, the spin–orbit part in its multicollinear form, which we trust less, differed from the projected form's by a median of 21%, and had the other sign for 6."}, "notes": ["The anisotropy is for 0 K, and includes the dipolar energy. We haven't tested the orbital moments against measurements.", "An element's sites are numbered as they come in the structure.", "The remaining notes are on the crystal's structure and ground state.", "r²SCAN can give a metal moments that are too large, or that the real one lacks, and can choose the wrong order."], "caution": "Some of these results are doubtful; see the notes after them.", "structure": {"cell": {"a": 11.078, "b": 3.673, "c": 8.134, "beta": 117.04}, "sites": [["Ni", "4i", 0.0475, 0, 0.3917], ["Ni", "4i", 0.2857, 0, 0.6072], ["Ni", "4i", 0.3805, 0, 0.3926], ["Pd", "4i", 0.2076, 0, 0.8582], ["Pd", "4i", 0.4685, 0, 0.1411], ["Cu", "4i", 0.1293, 0, 0.139]], "relaxed_in": "r²SCAN", "starting_structure": "a calculated one from the Alexandria database"}, "values": {"anisotropy_constant_MJ_per_m3": 0.058, "anisotropy_energy_meV_per_magnetic_atom": 0.009, "easy_axis": "[1 0 −0.11]", "hard_axis": "[0.38 0 1]", "direction_is_clear_of_the_k_point_error": false, "spin_magnetisation_T": 0.44, "orbital_moments_μB": {"spins along [1 0 −0.11]": {"Ni1": 0.061, "Ni2": 0.07, "Ni3": 0.059, "Pd1": 0.019, "Pd2": 0.018, "Cu": 0.004}, "spins along b": {"Ni1": 0.064, "Ni2": 0.061, "Ni3": 0.064, "Pd1": 0.019, "Pd2": 0.017, "Cu": 0.004}}}, "ground_state": {"method": "r²SCAN", "program": "dft", "energy_above_hull_meV_per_atom": 56, "magnetic_order": "ferromagnetic"}, "notes_on_the_results": {"notes": ["Spin–orbit coupling is added to the collinear state by second variation. In r²SCAN the spin moments within atomic spheres are Ni1 0.88, Ni2 0.89, Ni3 0.87, Pd1 0.16, Pd2 0.15, Cu 0.05 μB.", "The easiest direction comes out as [1 0 −0.11]. Spins along b cost 0.0090 meV per magnetic atom more, and along [0.38 0 1], the hardest, 0.0557. The barrier between the first two is K = 0.058 MJ/m³, to within about 0.060 from the k-points and how they are summed. K is too near its error, so which direction is easier isn't settled.", "In meV per magnetic atom, the energy along b less that along [1 0 −0.11] is made of +0.0111 from spin–orbit coupling in second variation with smearing, −0.0021 from removing the smearing and +0.0000 from the dipolar fields between the atoms (without a sample's shape). Half the change in each element's spin–orbit energy is Ni +0.0118, Pd +0.0006, Cu −0.0025. That splits what two elements cause together equally between them, and would add up to the first part if second order were exact.", "Orbital moments are means over a site's atoms, projected on orthogonalised (Löwdin) atomic orbitals, in second variation, and positive where parallel to the atom's spin.", "The anisotropy field 2|K|/M would be 0.334 T and the hardness 0.62, but no field, magnetic hardness or energy product is given as a value, since K's sign isn't settled.", "The dipolar part is summed over the spin density of the run without spin–orbit coupling. It leaves out each atom's field on itself, taking an atom to be all the points that lie nearest to it.", "In its projected form, r²SCAN sees the spin density only along the direction that is being tested, so a tilt of the spins away from that direction has no exchange field. Symmetry lets the spins cant when they lie along some of these directions. The projected form leaves out the energy of that canting, which can exceed the whole anisotropy, and reverse its sign.", "The finest k-mesh has 2,304 points. The directions' energies are summed on it by tetrahedra, which have no smearing but converge more slowly with the k-mesh. The density, the spin and orbital moments and the elements' shares have a Gaussian smearing of 0.1 eV. The PAW data and the cutoff, of 528 eV, are the defaults of the DFT code."]}, "run_times": {"this_property": ["r²SCAN single point (12 atoms, 288 k-points, spin-polarised): 32 s on 8 vCPUs (Intel Xeon).", "NumPy and SciPy, dipolar sum over the spin density: 4 s on 8 vCPUs (Intel Xeon).", "r²SCAN single point with force-theorem magnetic anisotropy, continued from the converged state (12 atoms, 288 k-points, 2,304-point k-mesh for the non-self-consistent bands, spin-polarised): 5.3 min on 8 vCPUs (Intel Xeon).", "Together these used 47 vCPU-minutes."]}}